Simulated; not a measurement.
{"material": "MgB₂ on β-Ga₂O₃(001)", "family": "contacts to zinc oxide and gallium oxide", "design": {"semiconductor": "beta-Ga2O3", "face": "(001)", "contact": "MgB2"}, "name": "MgB₂ on β-Ga₂O₃(001)", "semiconductor": "beta-Ga2O3", "semiconductor_face": "(001)", "contact": "MgB2", "contact_structure": "relaxed from COD 1000026", "contact_space_group": "P6/mmm", "spin": "none, so any magnetic order is left out", "terminating_element": null, "segregated_element": null, "method": "Periodic cells of alternating semiconductor and contact, each with two interfaces and its own orientation of the contact, which takes the strain. The learned potential PET-MAD chose each cell's endings and arrangement. The DFT code then relaxed all but the semiconductor's middle in r²SCAN (PAW, 480 eV). A barrier joins r²SCAN's Fermi level to the bulk's HSE06 band edges through the electrostatic potential in that middle. It and the interface energy are means of the cell's two interfaces. The interface energy is against the bulk semiconductor and the strained contact, whose strain energy is the learned potential's, at the chemical potentials given, which are in the middle of any range that is left free, and against the pure element for any added atoms. That with no reservoir has each cell at the potentials that favour it least, of those that the two crystals allow. A relaxation has settled once its forces are under 0.12 eV/Å and the next step promises under 0.03 eV, or once they are under 0.35 eV/Å and two steps have gained under 0.03 eV.", "check_against_measurements": {"summary": "This method failed its comparison with measurements on such contacts. Against published electron barriers of 28 contacts on ZnO and β-Ga₂O₃, it was 0.57 eV off (root mean square), and 0.28 eV too low on average. The difference between two contacts was 0.75 eV off, which is worse than the 0.25 eV of predicting none, as it makes barriers vary with the metal far more than measured ones do. Compounds and interface energies are unchecked. That comparison came before the search was made to favour stoichiometric faces, and a rerun of most of its cases was still worse than predicting none. The calculated gaps of ZnO and β-Ga₂O₃ are only 2.50 and 4.19 eV, against a measured 3.35 (as quoted in Allen's thesis, University of Canterbury, 2008) and 4.88 (as quoted by Mock et al., Physical Review B 96, 245205, 2017), so hole barriers are probably too low. So these values are this method's, and aren't known to be a real contact's.", "properties": {}}, "notes": ["every interface is clean and at 0 K; the search lets the outer 3 to 4 Å of each crystal mix, which for a reactive metal can take up most or all of the contact, as that may be only 11 Å thick", "the search is short and can miss the lowest arrangement, and the barriers have no image lowering or band bending", "the k-mesh is shifted to leave out the zone's centre, so states at a band's very edge aren't sampled; a negative barrier means that the Fermi level lies in the band, and its size is rough", "in choosing the cells, any more or less O than a stoichiometric face has was priced at whichever end of the semiconductor's range of chemical potentials favours it least"], "caution": "Some of these results are doubtful; see the notes after them.", "electron_barrier_eV": -0.14, "hole_barrier_eV": 4.32, "hse06_band_gap_eV": 4.19, "interface_energy_J_per_m2": -1.55, "interface_energy_with_no_reservoir_J_per_m2": 0.64, "values_are": "means over the cells", "cells_without_a_result": 0, "barrier_standard_error_eV": 0.14, "barrier_standard_error_is": "from the 0.27 eV by which such a contact's cells usually scatter", "chemical_potentials_against_the_elements_eV": {"Ga": -2.61, "O": -1.74, "Mg": -0.27, "B": -0.14}, "cells": [{"contact_face": "(10-10)", "contact_strains_percent": [3.8, -4.9], "area_angstrom2": 74.5, "formula": "B71Ga64Mg43O106", "electron_barrier_eV": -0.23, "hole_barrier_eV": 4.42, "interface_energy_J_per_m2": -1.51, "rough_electron_barriers_at_the_semiconductors_upper_and_lower_faces_from_the_field_in_its_middle_eV": [0.12, -0.58], "k_mesh": [4, 4, 1], "largest_force_eV_per_angstrom": 0.062, "relaxation_settled": true, "thickest_mixed_layer_angstrom": 0.7, "contact_atoms": 114, "contact_atoms_over_3.6_angstrom_from_the_semiconductors": 69, "structure_from_the_learned_potential": {"lattice_angstrom": [[4.557, 6.128, 0.0], [-7.596, 6.128, 0.0], [0.849, -2.713, 38.815]], "species": ["Mg", "Mg", "Mg", "Mg", "Mg", "Mg", "Mg", "B", "B", "B", "B", "B", "B", "B", "B", "B", "B", "B", "B", "B", "B", "Mg", "Mg", "Mg", "Mg", "Mg", "Mg", "Mg", "O", "O", "O", "O", "B", "O", "O", "O", "O", "O", "O", "O", "Ga", "Ga", "Ga", "O", "O", "Ga", "Ga", "Ga", "Ga", "Ga", "O", "O", "O", "O", "O", "O", "O", "O", "Ga", "Ga", "Ga", "Ga", "O", "O", "O", "O", "Ga", "Ga", "Ga", "Ga", "O", "O", "O", "O", "O", "O", "O", "O", "Ga", "Ga", "Ga", "Ga", "O", "O", "O", "O", "Ga", "Ga", "Ga", "Ga", "O", "O", "O", "O", "O", "O", "O", "O", "Ga", "Ga", "Ga", "Ga", "O", "O", "O", "O", "Ga", "Ga", "Ga", "Ga", "O", "O", "O", "O", "O", "O", "O", "O", "Ga", "Ga", "Ga", "Ga", "O", "O", "O", "O", "Ga", "Ga", "Ga", "Ga", "O", "O", "O", "O", "O", "O", "O", "O", "Ga", "Ga", "Ga", "Ga", "O", "O", "O", "O", "Ga", "Ga", "Ga", "Ga", "O", "O", "O", "O", "O", "O", "O", "O", "Ga", "Ga", "Ga", "Ga", "O", "O", "O", "O", "Ga", "Ga", "Ga", "Ga", "O", "O", "O", "O", "O", "O", "O", "O", "Ga", "Ga", "Ga", "Ga", "Ga", "O", "O", "Ga", "Ga", "O", "O", "Ga", "O", "O", "O", "O", "O", "O", "O", "Mg", "Mg", "O", "Mg", "Mg", "Mg", "Mg", "O", "Mg", "Mg", "B", "B", "B", "B", "B", "B", "B", "B", "B", "B", "B", "B", "B", "B", "Mg", "Mg", "Mg", "Mg", "Mg", "Mg", "Mg", "B", "B", "B", "B", "B", "B", "B", "B", "B", "B", "B", "B", "B", "B", "Mg", "Mg", "Mg", "Mg", "Mg", "Mg", "Mg", "B", "B", "B", "B", "B", "B", "B", "B", "B", "B", "B", "B", "B", "B", "Mg", "Mg", "Mg", "Mg", "Mg", "Mg", "Mg", "B", "B", "B", "B", "B", "B", "B", "B", "B", "B", "B", "B", "B", "B"], "cartesian_positions_angstrom": [[-0.942, 6.41, -15.388], [-1.85, 2.916, -15.325], [1.0, 2.073, -15.303], [1.84, 5.509, -15.317], [-2.906, 10.846, -15.309], [-3.753, 7.373, -15.28], [-4.635, 3.904, -15.264], [0.881, 7.728, -14.552], [-0.892, 0.71, -14.462], [-1.923, 8.747, -14.41], [-5.606, 6.083, -14.381], [-2.767, 5.165, -14.314], [-0.009, 4.166, -14.288], [-4.735, 9.508, -14.288], [-0.54, 8.133, -13.767], [-7.044, 6.556, -13.71], [2.207, 7.185, -13.734], [-4.151, 5.77, -13.53], [1.431, 3.753, -13.486], [-1.447, 4.503, -13.49], [-3.279, 9.23, -13.481], [-2.327, 7.072, -12.682], [-0.516, 2.207, -12.642], [3.228, 5.352, -12.503], [-5.29, 7.615, -12.458], [0.42, 5.915, -12.468], [-6.079, 4.901, -12.383], [1.22, 8.743, -12.356], [-0.526, 7.732, -12.377], [-1.664, 3.79, -12.081], [-3.052, 9.896, -12.026], [1.561, 4.202, -12.015], [-3.845, 5.391, -11.876], [-4.4, 4.149, -11.514], [-3.095, 6.143, -10.973], [-6.007, 6.239, -10.783], [3.101, 6.147, -10.705], [0.035, 5.959, -10.54], [-0.015, 2.407, -10.341], [-4.656, 8.439, -10.287], [1.475, 3.522, -10.264], [-1.53, 3.477, -10.21], [-3.091, 9.428, -10.19], [1.528, 8.437, -10.151], [-1.575, 8.386, -9.943], [-0.042, 9.376, -9.849], [0.029, 0.404, -9.637], [1.6, 6.498, -9.564], [-4.641, 6.59, -9.473], [-1.413, 6.518, -9.459], [-2.996, 10.748, -8.903], [-1.616, 4.667, -8.84], [1.566, 4.618, -8.808], [-4.575, 4.702, -8.763], [-3.063, 6.768, -8.26], [-6.13, 6.775, -8.181], [3.06, 6.742, -8.175], [0.025, 6.732, -8.095], [3.058, 4.828, -7.445], [-1.53, 10.967, -7.396], [-3.056, 4.839, -7.388], [0.022, 4.843, -7.381], [-3.059, 2.906, -7.24], [-0.023, 2.926, -7.263], [-4.547, 9.017, -7.274], [-1.501, 9.034, -7.2], [-1.527, 1.931, -6.832], [-3.034, 8.063, -6.832], [-6.092, 8.105, -6.821], [0.004, 8.055, -6.764], [-3.041, 11.307, -6.299], [-4.564, 5.236, -6.271], [1.545, 5.171, -6.286], [-1.528, 5.204, -6.293], [0.002, 7.587, -5.033], [-1.522, 1.496, -5.072], [-3.036, 7.612, -5.077], [-6.083, 7.631, -5.075], [-3.038, 10.878, -4.484], [-4.557, 4.751, -4.484], [1.519, 4.751, -4.484], [-1.519, 4.751, -4.484], [0.0, 3.757, -4.196], [-4.557, 9.885, -4.196], [-3.038, 3.757, -4.196], [-1.519, 9.885, -4.196], [0.0, 1.848, -3.866], [-4.557, 7.976, -3.866], [1.519, 7.976, -3.866], [-1.519, 7.976, -3.866], [-3.038, 12.213, -3.178], [-4.557, 6.085, -3.178], [1.519, 6.085, -3.178], [-1.519, 6.085, -3.178], [0.0, 8.141, -2.462], [-1.519, 2.013, -2.462], [-3.038, 8.141, -2.462], [-6.076, 8.141, -2.462], [0.0, 6.251, -1.775], [3.038, 6.251, -1.775], [-3.038, 6.251, -1.775], [-6.076, 6.251, -1.775], [0.0, 4.341, -1.445], [3.038, 4.341, -1.445], [-3.038, 4.341, -1.445], [-1.519, 10.469, -1.445], [0.0, 9.476, -1.156], [-1.519, 3.348, -1.156], [-3.038, 9.476, -1.156], [1.519, 3.348, -1.156], [0.0, 0.476, -0.616], [-4.557, 6.604, -0.616], [1.519, 6.604, -0.616], [-1.519, 6.604, -0.616], [0.0, 9.008, 0.616], [-1.519, 2.88, 0.616], [-3.038, 9.008, 0.616], [1.519, 2.88, 0.616], [0.0, 0.008, 1.156], [-4.557, 6.136, 1.156], [1.519, 6.136, 1.156], [-1.519, 6.136, 1.156], [0.0, 5.143, 1.445], [3.038, 5.143, 1.445], [-3.038, 5.143, 1.445], [-6.076, 5.143, 1.445], [0.0, 3.233, 1.775], [-4.557, 9.361, 1.775], [-3.038, 3.233, 1.775], [-1.519, 9.361, 1.775], [0.0, 1.343, 2.462], [-4.557, 7.471, 2.462], [1.519, 7.471, 2.462], [-1.519, 7.471, 2.462], [0.0, 9.527, 3.178], [-1.519, 3.399, 3.178], [-3.038, 9.527, 3.178], [1.519, 3.399, 3.178], [0.0, 7.636, 3.866], [-1.519, 1.509, 3.866], [-3.038, 7.636, 3.866], [-6.076, 7.636, 3.866], [0.0, 5.727, 4.196], [3.038, 5.727, 4.196], [-3.038, 5.727, 4.196], [-6.076, 5.727, 4.196], [-4.557, 4.734, 4.484], [-1.519, 4.734, 4.484], [-3.038, 10.861, 4.484], [1.519, 4.734, 4.484], [-0.0, 1.881, 5.046], [-4.562, 7.99, 5.063], [1.525, 7.998, 5.054], [-1.521, 7.969, 5.083], [-4.565, 4.253, 6.264], [-1.516, 4.315, 6.291], [-3.035, 10.375, 6.265], [1.522, 4.289, 6.277], [0.007, 1.428, 6.797], [1.537, 7.55, 6.81], [-4.568, 7.543, 6.823], [-1.524, 7.52, 6.853], [0.022, 6.576, 7.234], [-6.089, 6.544, 7.206], [3.057, 6.556, 7.206], [-3.063, 6.551, 7.247], [3.048, 4.619, 7.383], [-1.523, 10.72, 7.382], [-3.052, 4.617, 7.386], [0.007, 4.657, 7.406], [0.018, 2.768, 8.118], [-3.01, 2.758, 8.131], [-4.54, 8.877, 8.162], [-1.522, 8.844, 8.211], [-4.588, 4.755, 8.793], [-3.029, 10.912, 8.808], [1.551, 4.827, 8.836], [-1.497, 4.89, 8.886], [-1.584, 3.028, 9.504], [1.497, 2.976, 9.52], [-3.024, 9.058, 9.595], [-0.054, 9.082, 9.688], [-7.479, 6.206, 9.913], [-5.92, 7.193, 9.957], [3.094, 7.229, 9.99], [-4.414, 6.06, 10.009], [1.574, 6.18, 10.056], [-2.937, 7.149, 10.14], [0.032, 7.179, 10.147], [-1.434, 6.081, 10.295], [-0.084, 3.237, 10.68], [-3.062, 3.365, 10.712], [-4.57, 9.315, 10.79], [-1.592, 9.384, 10.887], [-3.013, 11.995, 11.725], [-4.485, 5.725, 11.837], [1.552, 5.612, 11.824], [-0.706, 1.632, 11.998], [-4.944, 7.728, 12.03], [-1.378, 5.506, 12.168], [3.196, 4.58, 12.194], [-1.506, 10.826, 12.34], [0.185, 4.191, 12.417], [-3.064, 4.289, 12.471], [1.034, 2.327, 12.743], [-2.058, 8.18, 12.788], [0.953, 7.294, 12.883], [-1.14, 5.926, 13.703], [-1.872, 2.435, 13.893], [-0.228, 9.237, 13.912], [-3.097, 10.052, 13.967], [0.93, 1.749, 14.011], [-3.913, 6.833, 14.043], [1.738, 5.108, 14.188], [0.283, 5.534, 14.563], [-1.631, 9.774, 14.613], [-3.327, 2.862, 14.624], [-2.496, 6.332, 14.582], [3.151, 4.545, 14.622], [-5.328, 7.19, 14.71], [-0.531, 2.036, 14.774], [-7.168, 5.882, 15.485], [-4.354, 4.998, 15.512], [-1.518, 4.167, 15.52], [2.208, 6.93, 15.601], [-0.66, 7.671, 15.587], [-3.504, 8.536, 15.661], [1.291, 3.3, 15.718], [0.315, 5.52, 16.422], [-0.531, 1.987, 16.523], [3.133, 4.64, 16.482], [-2.505, 6.358, 16.42], [-3.343, 2.896, 16.488], [-5.329, 7.185, 16.491], [-1.617, 9.872, 16.489], [-1.097, 5.941, 17.292], [-1.944, 2.452, 17.365], [1.723, 5.095, 17.314], [-3.904, 6.777, 17.342], [-0.204, 9.439, 17.323], [0.873, 1.535, 17.383], [-3.031, 10.321, 17.31], [-2.932, 4.625, 18.217], [0.759, 7.262, 18.222], [-0.12, 3.758, 18.245], [-5.747, 5.487, 18.234], [-2.059, 8.114, 18.227], [3.585, 6.377, 18.239], [-4.881, 8.979, 18.258], [-1.094, 5.945, 19.07], [-1.946, 2.439, 19.134], [1.725, 5.074, 19.078], [-3.903, 6.8, 19.11], [-0.205, 9.433, 19.111], [0.877, 1.543, 19.142], [-3.037, 10.309, 19.086], [-2.495, 6.376, 19.993], [-3.354, 2.878, 20.013], [0.312, 5.514, 19.958], [-5.309, 7.23, 20.031], [-1.624, 9.867, 19.975], [-0.537, 1.988, 20.028], [3.142, 4.62, 19.949], [-4.338, 5.055, 20.881], [-0.648, 7.694, 20.866], [-1.524, 4.202, 20.87], [-7.161, 5.917, 20.873], [-3.471, 8.544, 20.87], [2.163, 6.818, 20.86], [1.303, 3.3, 20.853], [-2.501, 6.385, 21.764], [-3.34, 2.883, 21.793], [0.309, 5.527, 21.72], [-5.313, 7.214, 21.81], [-1.621, 9.862, 21.752], [-0.536, 1.972, 21.793], [3.137, 4.603, 21.704], [-3.899, 6.77, 22.708], [-0.202, 9.443, 22.636], [-1.087, 5.983, 22.63], [0.863, 1.513, 22.7], [-3.058, 10.275, 22.564], [-1.931, 2.448, 22.686], [1.728, 5.074, 22.535]]}, "structure_relaxed_in_r2scan": {"lattice_angstrom": [[4.557, 6.128, 0.0], [-7.596, 6.128, 0.0], [0.861, -2.738, 38.912]], "species": ["Mg", "Mg", "Mg", "Mg", "Mg", "Mg", "Mg", "B", "B", "B", "B", "B", "B", "B", "B", "B", "B", "B", "B", "B", "B", "Mg", "Mg", "Mg", "Mg", "Mg", "Mg", "Mg", "O", "O", "O", "O", "B", "O", "O", "O", "O", "O", "O", "O", "Ga", "Ga", "Ga", "O", "O", "Ga", "Ga", "Ga", "Ga", "Ga", "O", "O", "O", "O", "O", "O", "O", "O", "Ga", "Ga", "Ga", "Ga", "O", "O", "O", "O", "Ga", "Ga", "Ga", "Ga", "O", "O", "O", "O", "O", "O", "O", "O", "Ga", "Ga", "Ga", "Ga", "O", "O", "O", "O", "Ga", "Ga", "Ga", "Ga", "O", "O", "O", "O", "O", "O", "O", "O", "Ga", "Ga", "Ga", "Ga", "O", "O", "O", "O", "Ga", "Ga", "Ga", "Ga", "O", "O", "O", "O", "O", "O", "O", "O", "Ga", "Ga", "Ga", "Ga", "O", "O", "O", "O", "Ga", "Ga", "Ga", "Ga", "O", "O", "O", "O", "O", "O", "O", "O", "Ga", "Ga", "Ga", "Ga", "O", "O", "O", "O", "Ga", "Ga", "Ga", "Ga", "O", "O", "O", "O", "O", "O", "O", "O", "Ga", "Ga", "Ga", "Ga", "O", "O", "O", "O", "Ga", "Ga", "Ga", "Ga", "O", "O", "O", "O", "O", "O", "O", "O", "Ga", "Ga", "Ga", "Ga", "Ga", "O", "O", "Ga", "Ga", "O", "O", "Ga", "O", "O", "O", "O", "O", "O", "O", "Mg", "Mg", "O", "Mg", "Mg", "Mg", "Mg", "O", "Mg", "Mg", "B", "B", "B", "B", "B", "B", "B", "B", "B", "B", "B", "B", "B", "B", "Mg", "Mg", "Mg", "Mg", "Mg", "Mg", "Mg", "B", "B", "B", "B", "B", "B", "B", "B", "B", "B", "B", "B", "B", "B", "Mg", "Mg", "Mg", "Mg", "Mg", "Mg", "Mg", "B", "B", "B", "B", "B", "B", "B", "B", "B", "B", "B", "B", "B", "B", "Mg", "Mg", "Mg", "Mg", "Mg", "Mg", "Mg", "B", "B", "B", "B", "B", "B", "B", "B", "B", "B", "B", "B", "B", "B"], "cartesian_positions_angstrom": [[-0.946, 6.442, -15.389], [-1.857, 2.921, -15.346], [1.005, 2.089, -15.318], [1.841, 5.549, -15.332], [-2.9, 10.876, -15.341], [-3.757, 7.391, -15.292], [-4.633, 3.902, -15.274], [0.873, 7.768, -14.579], [-0.895, 0.724, -14.457], [-1.927, 8.767, -14.418], [-5.602, 6.09, -14.424], [-2.761, 5.196, -14.316], [-0.011, 4.187, -14.306], [-4.736, 9.563, -14.32], [-0.538, 8.15, -13.769], [-7.038, 6.566, -13.723], [2.209, 7.212, -13.732], [-4.157, 5.781, -13.532], [1.434, 3.797, -13.517], [-1.452, 4.513, -13.522], [-3.294, 9.252, -13.535], [-2.336, 7.125, -12.668], [-0.512, 2.218, -12.648], [3.233, 5.362, -12.501], [-5.324, 7.566, -12.428], [0.427, 5.94, -12.468], [-6.059, 4.797, -12.486], [1.228, 8.75, -12.369], [-0.527, 7.738, -12.37], [-1.654, 3.81, -12.077], [-3.078, 9.892, -12.018], [1.55, 4.206, -12.018], [-3.841, 5.389, -11.901], [-4.392, 4.144, -11.521], [-3.096, 6.148, -10.974], [-5.991, 6.201, -10.782], [3.11, 6.111, -10.679], [0.036, 5.964, -10.532], [-0.017, 2.385, -10.322], [-4.659, 8.428, -10.27], [1.472, 3.514, -10.28], [-1.526, 3.475, -10.219], [-3.103, 9.44, -10.194], [1.531, 8.438, -10.126], [-1.587, 8.394, -9.912], [-0.046, 9.374, -9.875], [0.053, 0.396, -9.663], [1.609, 6.5, -9.579], [-4.626, 6.576, -9.488], [-1.412, 6.519, -9.469], [-2.999, 10.744, -8.869], [-1.601, 4.66, -8.823], [1.556, 4.609, -8.8], [-4.567, 4.68, -8.746], [-3.062, 6.754, -8.235], [-6.116, 6.764, -8.171], [3.048, 6.734, -8.155], [0.01, 6.728, -8.076], [3.055, 4.836, -7.453], [-1.535, 10.971, -7.405], [-3.053, 4.838, -7.393], [0.024, 4.841, -7.396], [-3.054, 2.911, -7.171], [-0.02, 2.924, -7.205], [-4.547, 9.025, -7.214], [-1.506, 9.044, -7.128], [-1.527, 1.92, -6.83], [-3.034, 8.054, -6.832], [-6.088, 8.089, -6.826], [0.002, 8.05, -6.766], [-3.044, 11.318, -6.278], [-4.566, 5.235, -6.256], [1.541, 5.177, -6.269], [-1.526, 5.203, -6.274], [0.003, 7.602, -5.009], [-1.52, 1.505, -5.043], [-3.037, 7.623, -5.048], [-6.08, 7.64, -5.048], [-3.038, 10.878, -4.484], [-4.557, 4.751, -4.484], [1.519, 4.751, -4.484], [-1.519, 4.751, -4.484], [0.0, 3.757, -4.196], [-4.557, 9.885, -4.196], [-3.038, 3.757, -4.196], [-1.519, 9.885, -4.196], [0.0, 1.848, -3.866], [-4.557, 7.976, -3.866], [1.519, 7.976, -3.866], [-1.519, 7.976, -3.866], [-3.038, 12.213, -3.178], [-4.557, 6.085, -3.178], [1.519, 6.085, -3.178], [-1.519, 6.085, -3.178], [0.0, 8.141, -2.462], [-1.519, 2.013, -2.462], [-3.038, 8.141, -2.462], [-6.076, 8.141, -2.462], [0.0, 6.251, -1.775], [3.038, 6.251, -1.775], [-3.038, 6.251, -1.775], [-6.076, 6.251, -1.775], [0.0, 4.341, -1.445], [3.038, 4.341, -1.445], [-3.038, 4.341, -1.445], [-1.519, 10.469, -1.445], [0.0, 9.476, -1.156], [-1.519, 3.348, -1.156], [-3.038, 9.476, -1.156], [1.519, 3.348, -1.156], [0.0, 0.476, -0.616], [-4.557, 6.604, -0.616], [1.519, 6.604, -0.616], [-1.519, 6.604, -0.616], [0.0, 9.008, 0.616], [-1.519, 2.88, 0.616], [-3.038, 9.008, 0.616], [1.519, 2.88, 0.616], [0.0, 0.008, 1.156], [-4.557, 6.136, 1.156], [1.519, 6.136, 1.156], [-1.519, 6.136, 1.156], [0.0, 5.143, 1.445], [3.038, 5.143, 1.445], [-3.038, 5.143, 1.445], [-6.076, 5.143, 1.445], [0.0, 3.233, 1.775], [-4.557, 9.361, 1.775], [-3.038, 3.233, 1.775], [-1.519, 9.361, 1.775], [0.0, 1.343, 2.462], [-4.557, 7.471, 2.462], [1.519, 7.471, 2.462], [-1.519, 7.471, 2.462], [0.0, 9.527, 3.178], [-1.519, 3.399, 3.178], [-3.038, 9.527, 3.178], [1.519, 3.399, 3.178], [0.0, 7.636, 3.866], [-1.519, 1.509, 3.866], [-3.038, 7.636, 3.866], [-6.076, 7.636, 3.866], [0.0, 5.727, 4.196], [3.038, 5.727, 4.196], [-3.038, 5.727, 4.196], [-6.076, 5.727, 4.196], [-4.557, 4.734, 4.484], [-1.519, 4.734, 4.484], [-3.038, 10.861, 4.484], [1.519, 4.734, 4.484], [-0.002, 1.873, 5.018], [-4.561, 7.984, 5.032], [1.525, 7.989, 5.026], [-1.521, 7.964, 5.051], [-4.559, 4.246, 6.241], [-1.517, 4.314, 6.268], [-3.037, 10.37, 6.241], [1.519, 4.284, 6.253], [0.004, 1.433, 6.792], [1.536, 7.558, 6.808], [-4.571, 7.544, 6.815], [-1.524, 7.53, 6.848], [0.02, 6.569, 7.154], [-6.091, 6.53, 7.103], [3.053, 6.548, 7.129], [-3.059, 6.546, 7.159], [3.043, 4.61, 7.386], [-1.522, 10.712, 7.382], [-3.05, 4.62, 7.401], [0.003, 4.652, 7.416], [0.014, 2.776, 8.079], [-3.002, 2.768, 8.098], [-4.544, 8.877, 8.123], [-1.531, 8.86, 8.169], [-4.591, 4.781, 8.757], [-3.048, 10.922, 8.768], [1.541, 4.832, 8.799], [-1.498, 4.897, 8.857], [-1.602, 3.033, 9.513], [1.48, 2.974, 9.537], [-3.047, 9.061, 9.595], [-0.074, 9.101, 9.7], [-7.526, 6.211, 9.897], [-5.976, 7.19, 9.846], [3.06, 7.237, 9.94], [-4.468, 6.098, 9.994], [1.545, 6.189, 10.044], [-2.956, 7.147, 10.052], [0.004, 7.191, 10.061], [-1.458, 6.093, 10.305], [-0.09, 3.236, 10.65], [-3.079, 3.412, 10.675], [-4.596, 9.3, 10.76], [-1.606, 9.413, 10.829], [-3.042, 11.994, 11.686], [-4.533, 5.75, 11.79], [1.526, 5.591, 11.772], [-0.692, 1.617, 12.038], [-4.889, 7.748, 12.152], [-1.399, 5.5, 12.146], [3.183, 4.565, 12.22], [-1.535, 10.836, 12.354], [0.181, 4.193, 12.403], [-3.101, 4.283, 12.486], [1.04, 2.351, 12.737], [-1.993, 8.19, 12.827], [0.982, 7.261, 12.912], [-1.133, 5.892, 13.742], [-1.866, 2.408, 13.901], [-0.212, 9.232, 13.92], [-3.095, 9.976, 13.942], [0.931, 1.758, 14.032], [-3.897, 6.805, 14.178], [1.75, 5.049, 14.271], [0.282, 5.496, 14.576], [-1.63, 9.744, 14.667], [-3.318, 2.837, 14.668], [-2.481, 6.29, 14.61], [3.158, 4.488, 14.663], [-5.323, 7.206, 14.738], [-0.512, 2.004, 14.814], [-7.161, 5.867, 15.476], [-4.351, 4.937, 15.553], [-1.505, 4.132, 15.532], [2.223, 6.903, 15.642], [-0.644, 7.662, 15.597], [-3.484, 8.546, 15.692], [1.3, 3.257, 15.743], [0.315, 5.508, 16.45], [-0.522, 1.958, 16.554], [3.131, 4.622, 16.499], [-2.514, 6.345, 16.467], [-3.325, 2.886, 16.531], [-5.314, 7.187, 16.532], [-1.612, 9.872, 16.518], [-1.089, 5.933, 17.326], [-1.937, 2.425, 17.419], [1.726, 5.087, 17.343], [-3.896, 6.777, 17.387], [-0.204, 9.421, 17.369], [0.884, 1.536, 17.435], [-3.032, 10.299, 17.339], [-2.92, 4.602, 18.258], [0.762, 7.254, 18.265], [-0.106, 3.739, 18.281], [-5.744, 5.471, 18.264], [-2.051, 8.114, 18.268], [3.593, 6.362, 18.273], [-4.873, 8.977, 18.302], [-1.099, 5.941, 19.092], [-1.923, 2.421, 19.178], [1.72, 5.071, 19.113], [-3.897, 6.791, 19.135], [-0.199, 9.403, 19.163], [0.898, 1.53, 19.171], [-3.036, 10.302, 19.127], [-2.493, 6.365, 20.067], [-3.343, 2.861, 20.076], [0.307, 5.501, 20.028], [-5.299, 7.217, 20.114], [-1.616, 9.878, 20.024], [-0.524, 1.97, 20.098], [3.14, 4.608, 20.002], [-4.327, 5.043, 20.941], [-0.635, 7.684, 20.931], [-1.514, 4.188, 20.928], [-7.15, 5.909, 20.93], [-3.464, 8.543, 20.923], [2.17, 6.81, 20.921], [1.306, 3.296, 20.921], [-2.493, 6.375, 21.809], [-3.32, 2.883, 21.852], [0.303, 5.505, 21.77], [-5.302, 7.212, 21.857], [-1.604, 9.865, 21.814], [-0.523, 1.952, 21.856], [3.14, 4.6, 21.762], [-3.888, 6.775, 22.777], [-0.191, 9.43, 22.698], [-1.087, 5.973, 22.712], [0.878, 1.511, 22.777], [-3.049, 10.264, 22.612], [-1.916, 2.449, 22.762], [1.732, 5.077, 22.607]]}}, {"contact_face": "(10-10)", "contact_strains_percent": [-0.1, -1.1], "area_angstrom2": 74.5, "formula": "B70Ga63Mg43O104", "electron_barrier_eV": -0.22, "hole_barrier_eV": 4.4, "interface_energy_J_per_m2": -1.07, "rough_electron_barriers_at_the_semiconductors_upper_and_lower_faces_from_the_field_in_its_middle_eV": [-0.09, -0.35], "k_mesh": [4, 4, 1], "largest_force_eV_per_angstrom": 0.08, "relaxation_settled": true, "thickest_mixed_layer_angstrom": 1.7, "contact_atoms": 113, "contact_atoms_over_3.6_angstrom_from_the_semiconductors": 65, "structure_from_the_learned_potential": {"lattice_angstrom": [[4.557, 6.128, 0.0], [-7.596, 6.128, 0.0], [-0.268, 3.928, 38.762]], "species": ["Mg", "Mg", "Mg", "Mg", "Mg", "Mg", "Mg", "B", "B", "B", "B", "B", "B", "B", "B", "B", "B", "B", "B", "B", "B", "Mg", "Mg", "Mg", "O", "O", "Mg", "Mg", "O", "Mg", "Mg", "Mg", "O", "O", "O", "O", "O", "O", "Ga", "O", "O", "Ga", "Ga", "O", "O", "Ga", "Ga", "Ga", "Ga", "Ga", "O", "O", "O", "O", "O", "O", "O", "O", "Ga", "Ga", "Ga", "O", "Ga", "O", "O", "O", "Ga", "Ga", "Ga", "Ga", "O", "O", "O", "O", "O", "O", "O", "O", "Ga", "Ga", "Ga", "Ga", "O", "O", "O", "O", "Ga", "Ga", "Ga", "Ga", "O", "O", "O", "O", "O", "O", "O", "O", "Ga", "Ga", "Ga", "Ga", "O", "O", "O", "O", "Ga", "Ga", "Ga", "Ga", "O", "O", "O", "O", "O", "O", "O", "O", "Ga", "Ga", "Ga", "Ga", "O", "O", "O", "O", "Ga", "Ga", "Ga", "Ga", "O", "O", "O", "O", "O", "O", "O", "O", "Ga", "Ga", "Ga", "Ga", "O", "O", "O", "O", "Ga", "Ga", "Ga", "Ga", "O", "O", "O", "O", "O", "O", "O", "O", "Ga", "Ga", "Ga", "Ga", "O", "O", "O", "O", "Ga", "Ga", "Ga", "Ga", "O", "O", "O", "O", "O", "O", "O", "O", "Ga", "Ga", "Ga", "Ga", "O", "O", "Ga", "O", "O", "Ga", "Mg", "Ga", "O", "O", "O", "Mg", "O", "O", "O", "O", "Mg", "Mg", "Mg", "Mg", "Mg", "B", "B", "B", "B", "B", "B", "B", "B", "B", "B", "B", "B", "B", "B", "Mg", "Mg", "Mg", "Mg", "Mg", "Mg", "Mg", "B", "B", "B", "B", "B", "B", "B", "B", "B", "B", "B", "B", "B", "B", "Mg", "Mg", "Mg", "Mg", "Mg", "Mg", "Mg", "B", "B", "B", "B", "B", "B", "B", "B", "B", "B", "B", "B", "B", "B", "Mg", "Mg", "Mg", "Mg", "Mg", "Mg", "Mg", "B", "B", "B", "B", "B", "B", "B", "B", "B", "B", "B", "B", "B", "B"], "cartesian_positions_angstrom": [[-2.89, 3.79, -15.779], [1.585, 2.922, -15.767], [-2.742, 10.924, -15.739], [-4.342, 6.468, -15.746], [3.095, 7.278, -15.718], [-1.33, 8.179, -15.724], [0.141, 5.552, -15.709], [-0.663, 3.336, -14.871], [-2.132, 6.016, -14.869], [-6.61, 6.908, -14.783], [-3.569, 8.651, -14.825], [-5.054, 4.316, -14.746], [2.39, 5.136, -14.693], [0.892, 7.737, -14.619], [-4.352, 9.966, -14.382], [-1.496, 4.627, -14.097], [-0.039, 1.95, -14.079], [-5.732, 5.68, -14.04], [-2.799, 7.338, -14.035], [1.523, 6.363, -13.957], [0.226, 9.15, -13.882], [-2.038, 9.48, -13.149], [-4.993, 7.989, -12.979], [-0.741, 6.59, -12.779], [-0.527, 1.697, -12.733], [-1.657, 4.654, -12.648], [-3.566, 5.331, -12.652], [-0.085, 3.612, -12.508], [0.322, 9.363, -12.344], [-7.126, 6.126, -12.296], [2.551, 4.996, -12.297], [2.07, 7.882, -12.168], [-3.192, 10.369, -11.856], [1.659, 3.364, -11.828], [-0.154, 6.237, -10.874], [2.838, 6.275, -10.801], [-3.251, 6.041, -10.794], [-6.22, 6.461, -10.666], [-0.064, 9.457, -10.36], [-1.62, 8.47, -10.268], [1.482, 8.443, -10.199], [-3.122, 9.542, -10.189], [1.451, 3.12, -9.994], [-0.237, 2.383, -9.937], [-4.522, 8.427, -9.814], [-1.707, 6.481, -9.788], [1.307, 6.414, -9.657], [-4.648, 6.501, -9.597], [-0.129, 0.437, -9.527], [-1.761, 2.975, -9.114], [-4.672, 4.592, -8.976], [1.455, 4.612, -8.863], [-3.131, 10.828, -8.853], [-1.553, 4.744, -8.778], [0.022, 6.763, -8.204], [-3.074, 6.747, -8.188], [2.983, 6.805, -8.179], [-6.114, 6.728, -8.107], [-1.552, 10.962, -7.468], [3.013, 4.817, -7.426], [-0.013, 4.92, -7.398], [-2.906, 2.92, -7.382], [-3.021, 4.982, -7.385], [-0.054, 2.921, -7.186], [-1.532, 9.039, -7.272], [-4.586, 9.055, -7.135], [0.018, 8.105, -6.902], [-3.046, 8.076, -6.839], [-6.093, 8.056, -6.8], [-1.483, 1.823, -6.702], [-3.06, 11.324, -6.293], [-4.56, 5.106, -6.317], [1.515, 5.221, -6.286], [-1.513, 5.259, -6.248], [0.034, 7.692, -5.123], [-1.525, 1.419, -4.992], [-3.038, 7.609, -5.074], [-6.094, 7.599, -5.048], [-3.038, 10.878, -4.484], [-4.557, 4.751, -4.484], [1.519, 4.751, -4.484], [-1.519, 4.751, -4.484], [0.0, 3.757, -4.196], [-4.557, 9.885, -4.196], [-3.038, 3.757, -4.196], [-1.519, 9.885, -4.196], [0.0, 1.848, -3.866], [-4.557, 7.976, -3.866], [1.519, 7.976, -3.866], [-1.519, 7.976, -3.866], [-3.038, 12.213, -3.178], [-4.557, 6.085, -3.178], [1.519, 6.085, -3.178], [-1.519, 6.085, -3.178], [0.0, 8.141, -2.462], [-1.519, 2.013, -2.462], [-3.038, 8.141, -2.462], [-6.076, 8.141, -2.462], [0.0, 6.251, -1.775], [3.038, 6.251, -1.775], [-3.038, 6.251, -1.775], [-6.076, 6.251, -1.775], [0.0, 4.341, -1.445], [3.038, 4.341, -1.445], [-3.038, 4.341, -1.445], [-1.519, 10.469, -1.445], [0.0, 9.476, -1.156], [-1.519, 3.348, -1.156], [-3.038, 9.476, -1.156], [1.519, 3.348, -1.156], [0.0, 0.476, -0.616], [-4.557, 6.604, -0.616], [1.519, 6.604, -0.616], [-1.519, 6.604, -0.616], [0.0, 9.008, 0.616], [-1.519, 2.88, 0.616], [-3.038, 9.008, 0.616], [1.519, 2.88, 0.616], [0.0, 0.008, 1.156], [-4.557, 6.136, 1.156], [1.519, 6.136, 1.156], [-1.519, 6.136, 1.156], [0.0, 5.143, 1.445], [3.038, 5.143, 1.445], [-3.038, 5.143, 1.445], [-6.076, 5.143, 1.445], [0.0, 3.233, 1.775], [-4.557, 9.361, 1.775], [-3.038, 3.233, 1.775], [-1.519, 9.361, 1.775], [0.0, 1.343, 2.462], [-4.557, 7.471, 2.462], [1.519, 7.471, 2.462], [-1.519, 7.471, 2.462], [0.0, 9.527, 3.178], [-1.519, 3.399, 3.178], [-3.038, 9.527, 3.178], [1.519, 3.399, 3.178], [0.0, 7.636, 3.866], [-1.519, 1.509, 3.866], [-3.038, 7.636, 3.866], [-6.076, 7.636, 3.866], [0.0, 5.727, 4.196], [3.038, 5.727, 4.196], [-3.038, 5.727, 4.196], [-6.076, 5.727, 4.196], [-4.557, 4.734, 4.484], [-1.519, 4.734, 4.484], [-3.038, 10.861, 4.484], [1.519, 4.734, 4.484], [-0.003, 1.868, 5.051], [-4.55, 7.992, 5.057], [1.516, 8.012, 5.07], [-1.52, 8.006, 5.031], [-4.549, 4.284, 6.29], [-1.503, 4.347, 6.328], [-3.08, 10.432, 6.272], [1.538, 4.276, 6.268], [-1.533, 7.476, 6.744], [0.002, 1.358, 6.789], [1.522, 7.516, 6.816], [-4.557, 7.574, 6.822], [-6.056, 6.557, 7.18], [-0.004, 6.553, 7.194], [3.026, 6.556, 7.22], [-3.05, 6.564, 7.23], [-1.56, 10.789, 7.342], [-3.034, 4.666, 7.432], [0.076, 4.622, 7.433], [3.002, 4.625, 7.471], [-1.585, 8.861, 8.024], [0.005, 2.726, 8.075], [-4.536, 8.856, 8.174], [-3.017, 2.759, 8.195], [-3.024, 10.958, 8.811], [-4.53, 4.749, 8.864], [1.502, 4.698, 8.875], [-1.605, 4.823, 9.039], [-0.155, 8.975, 9.276], [-1.393, 2.83, 9.33], [-3.063, 9.137, 9.486], [1.539, 2.928, 9.719], [0.104, 7.239, 9.866], [-6.092, 7.127, 10.036], [-1.47, 6.395, 10.038], [3.027, 7.183, 10.063], [-3.122, 7.195, 10.062], [-4.594, 6.08, 10.115], [1.489, 6.025, 10.298], [-3.081, 12.102, 10.324], [-1.457, 9.26, 10.666], [-0.154, 3.199, 10.769], [-4.455, 9.29, 10.838], [-1.078, 1.786, 11.869], [-4.472, 5.359, 11.885], [-2.616, 3.079, 11.917], [-1.531, 6.483, 12.019], [1.176, 5.153, 12.041], [-3.054, 7.969, 12.092], [-1.008, 4.538, 12.119], [-0.174, 9.477, 12.234], [3.0, 4.334, 12.407], [-6.294, 6.042, 12.608], [-1.003, 7.059, 13.315], [-4.02, 5.522, 13.346], [-2.49, 2.973, 13.387], [0.872, 4.868, 13.409], [-2.394, 9.909, 13.541], [3.725, 6.435, 13.595], [-5.374, 8.244, 13.594], [-1.642, 8.542, 14.035], [-4.63, 6.904, 14.115], [1.504, 3.441, 14.16], [-1.638, 1.631, 14.151], [-3.139, 11.222, 14.232], [-3.226, 4.255, 14.201], [-0.117, 5.966, 14.245], [0.618, 8.13, 15.059], [-0.864, 3.821, 15.091], [-2.402, 6.384, 15.123], [0.652, 1.242, 15.172], [-5.416, 4.653, 15.183], [-3.864, 9.055, 15.191], [2.171, 5.598, 15.223], [-1.622, 1.636, 15.985], [-0.12, 5.969, 15.985], [-3.17, 4.246, 15.977], [-1.607, 8.59, 15.976], [-4.65, 6.889, 15.999], [-3.131, 11.247, 16.059], [1.433, 3.382, 15.998], [-2.396, 2.944, 16.841], [-0.867, 7.288, 16.842], [-3.905, 5.559, 16.862], [-2.362, 9.917, 16.858], [-5.414, 8.188, 16.872], [3.704, 6.45, 16.871], [0.652, 4.676, 16.869], [-0.098, 9.489, 17.757], [-3.14, 7.738, 17.762], [-6.171, 6.002, 17.774], [2.935, 4.241, 17.779], [-0.105, 2.504, 17.765], [1.408, 6.878, 17.765], [-1.634, 5.111, 17.764], [-2.385, 2.936, 18.635], [-0.868, 7.304, 18.62], [-3.905, 5.558, 18.652], [-2.37, 9.93, 18.629], [-5.415, 8.182, 18.646], [3.698, 6.444, 18.638], [0.657, 4.675, 18.636], [-3.145, 4.236, 19.541], [-1.621, 8.616, 19.503], [-4.657, 6.867, 19.533], [-3.135, 11.257, 19.508], [1.422, 3.369, 19.524], [-1.624, 1.628, 19.511], [-0.11, 5.989, 19.505], [-5.423, 4.677, 20.397], [-3.894, 9.061, 20.388], [0.67, 1.193, 20.396], [2.178, 5.563, 20.381], [-0.858, 3.812, 20.402], [0.643, 8.178, 20.383], [-2.388, 6.426, 20.397], [-3.168, 4.236, 21.347], [-1.624, 8.618, 21.265], [-4.662, 6.862, 21.325], [-3.124, 11.255, 21.28], [1.449, 3.383, 21.3], [-1.615, 1.624, 21.283], [-0.116, 5.987, 21.27], [-3.932, 5.548, 22.204], [-2.376, 9.938, 22.136], [-5.393, 8.189, 22.182], [3.706, 6.455, 22.109], [0.687, 4.71, 22.15], [-2.37, 2.891, 22.163], [-0.873, 7.307, 22.14]]}, "structure_relaxed_in_r2scan": {"lattice_angstrom": [[4.557, 6.128, 0.0], [-7.596, 6.128, 0.0], [-0.242, 3.907, 38.824]], "species": ["Mg", "Mg", "Mg", "Mg", "Mg", "Mg", "Mg", "B", "B", "B", "B", "B", "B", "B", "B", "B", "B", "B", "B", "B", "B", "Mg", "Mg", "Mg", "O", "O", "Mg", "Mg", "O", "Mg", "Mg", "Mg", "O", "O", "O", "O", "O", "O", "Ga", "O", "O", "Ga", "Ga", "O", "O", "Ga", "Ga", "Ga", "Ga", "Ga", "O", "O", "O", "O", "O", "O", "O", "O", "Ga", "Ga", "Ga", "O", "Ga", "O", "O", "O", "Ga", "Ga", "Ga", "Ga", "O", "O", "O", "O", "O", "O", "O", "O", "Ga", "Ga", "Ga", "Ga", "O", "O", "O", "O", "Ga", "Ga", "Ga", "Ga", "O", "O", "O", "O", "O", "O", "O", "O", "Ga", "Ga", "Ga", "Ga", "O", "O", "O", "O", "Ga", "Ga", "Ga", "Ga", "O", "O", "O", "O", "O", "O", "O", "O", "Ga", "Ga", "Ga", "Ga", "O", "O", "O", "O", "Ga", "Ga", "Ga", "Ga", "O", "O", "O", "O", "O", "O", "O", "O", "Ga", "Ga", "Ga", "Ga", "O", "O", "O", "O", "Ga", "Ga", "Ga", "Ga", "O", "O", "O", "O", "O", "O", "O", "O", "Ga", "Ga", "Ga", "Ga", "O", "O", "O", "O", "Ga", "Ga", "Ga", "Ga", "O", "O", "O", "O", "O", "O", "O", "O", "Ga", "Ga", "Ga", "Ga", "O", "O", "Ga", "O", "O", "Ga", "Mg", "Ga", "O", "O", "O", "Mg", "O", "O", "O", "O", "Mg", "Mg", "Mg", "Mg", "Mg", "B", "B", "B", "B", "B", "B", "B", "B", "B", "B", "B", "B", "B", "B", "Mg", "Mg", "Mg", "Mg", "Mg", "Mg", "Mg", "B", "B", "B", "B", "B", "B", "B", "B", "B", "B", "B", "B", "B", "B", "Mg", "Mg", "Mg", "Mg", "Mg", "Mg", "Mg", "B", "B", "B", "B", "B", "B", "B", "B", "B", "B", "B", "B", "B", "B", "Mg", "Mg", "Mg", "Mg", "Mg", "Mg", "Mg", "B", "B", "B", "B", "B", "B", "B", "B", "B", "B", "B", "B", "B", "B"], "cartesian_positions_angstrom": [[-2.927, 3.819, -15.781], [1.563, 2.941, -15.781], [-2.797, 10.927, -15.765], [-4.363, 6.494, -15.763], [3.071, 7.299, -15.737], [-1.349, 8.21, -15.741], [0.112, 5.568, -15.717], [-0.699, 3.346, -14.91], [-2.168, 6.018, -14.911], [-6.653, 6.926, -14.803], [-3.597, 8.666, -14.873], [-5.102, 4.328, -14.771], [2.357, 5.155, -14.74], [0.866, 7.766, -14.706], [-4.392, 9.976, -14.42], [-1.525, 4.648, -14.13], [-0.075, 1.967, -14.11], [-5.759, 5.708, -14.072], [-2.807, 7.362, -14.031], [1.487, 6.383, -13.939], [0.193, 9.163, -13.938], [-2.098, 9.48, -13.172], [-5.002, 8.043, -13.03], [-0.719, 6.604, -12.818], [-0.514, 1.749, -12.72], [-1.648, 4.687, -12.669], [-3.555, 5.351, -12.687], [-0.055, 3.667, -12.6], [0.328, 9.367, -12.373], [-7.128, 6.165, -12.301], [2.54, 5.025, -12.332], [2.057, 7.917, -12.242], [-3.183, 10.391, -11.828], [1.648, 3.384, -11.819], [-0.195, 6.233, -10.851], [2.844, 6.247, -10.746], [-3.29, 6.015, -10.779], [-6.254, 6.463, -10.641], [-0.083, 9.469, -10.42], [-1.629, 8.471, -10.2], [1.459, 8.436, -10.217], [-3.137, 9.534, -10.194], [1.43, 3.117, -10.008], [-0.239, 2.36, -9.838], [-4.543, 8.426, -9.799], [-1.749, 6.494, -9.823], [1.274, 6.405, -9.686], [-4.68, 6.497, -9.6], [-0.171, 0.412, -9.528], [-1.797, 3.01, -9.169], [-4.677, 4.579, -8.964], [1.437, 4.605, -8.852], [-3.123, 10.803, -8.824], [-1.564, 4.754, -8.768], [0.056, 6.751, -8.17], [-3.079, 6.752, -8.17], [3.011, 6.747, -8.111], [-6.092, 6.71, -8.072], [-1.546, 10.953, -7.481], [3.017, 4.826, -7.427], [-0.002, 4.919, -7.408], [-2.893, 2.913, -7.38], [-3.024, 4.986, -7.396], [-0.028, 2.934, -7.107], [-1.514, 9.04, -7.193], [-4.576, 9.066, -7.078], [0.041, 8.099, -6.9], [-3.04, 8.076, -6.842], [-6.079, 8.051, -6.799], [-1.463, 1.83, -6.714], [-3.049, 11.316, -6.27], [-4.551, 5.109, -6.299], [1.518, 5.217, -6.263], [-1.513, 5.253, -6.239], [0.036, 7.696, -5.092], [-1.524, 1.451, -4.979], [-3.037, 7.622, -5.048], [-6.086, 7.61, -5.02], [-3.038, 10.878, -4.484], [-4.557, 4.751, -4.484], [1.519, 4.751, -4.484], [-1.519, 4.751, -4.484], [0.0, 3.757, -4.196], [-4.557, 9.885, -4.196], [-3.038, 3.757, -4.196], [-1.519, 9.885, -4.196], [0.0, 1.848, -3.866], [-4.557, 7.976, -3.866], [1.519, 7.976, -3.866], [-1.519, 7.976, -3.866], [-3.038, 12.213, -3.178], [-4.557, 6.085, -3.178], [1.519, 6.085, -3.178], [-1.519, 6.085, -3.178], [0.0, 8.141, -2.462], [-1.519, 2.013, -2.462], [-3.038, 8.141, -2.462], [-6.076, 8.141, -2.462], [0.0, 6.251, -1.775], [3.038, 6.251, -1.775], [-3.038, 6.251, -1.775], [-6.076, 6.251, -1.775], [0.0, 4.341, -1.445], [3.038, 4.341, -1.445], [-3.038, 4.341, -1.445], [-1.519, 10.469, -1.445], [0.0, 9.476, -1.156], [-1.519, 3.348, -1.156], [-3.038, 9.476, -1.156], [1.519, 3.348, -1.156], [0.0, 0.476, -0.616], [-4.557, 6.604, -0.616], [1.519, 6.604, -0.616], [-1.519, 6.604, -0.616], [0.0, 9.008, 0.616], [-1.519, 2.88, 0.616], [-3.038, 9.008, 0.616], [1.519, 2.88, 0.616], [0.0, 0.008, 1.156], [-4.557, 6.136, 1.156], [1.519, 6.136, 1.156], [-1.519, 6.136, 1.156], [0.0, 5.143, 1.445], [3.038, 5.143, 1.445], [-3.038, 5.143, 1.445], [-6.076, 5.143, 1.445], [0.0, 3.233, 1.775], [-4.557, 9.361, 1.775], [-3.038, 3.233, 1.775], [-1.519, 9.361, 1.775], [0.0, 1.343, 2.462], [-4.557, 7.471, 2.462], [1.519, 7.471, 2.462], [-1.519, 7.471, 2.462], [0.0, 9.527, 3.178], [-1.519, 3.399, 3.178], [-3.038, 9.527, 3.178], [1.519, 3.399, 3.178], [0.0, 7.636, 3.866], [-1.519, 1.509, 3.866], [-3.038, 7.636, 3.866], [-6.076, 7.636, 3.866], [0.0, 5.727, 4.196], [3.038, 5.727, 4.196], [-3.038, 5.727, 4.196], [-6.076, 5.727, 4.196], [-4.557, 4.734, 4.484], [-1.519, 4.734, 4.484], [-3.038, 10.861, 4.484], [1.519, 4.734, 4.484], [-0.005, 1.852, 5.03], [-4.552, 7.977, 5.033], [1.519, 7.995, 5.049], [-1.52, 7.991, 5.006], [-4.544, 4.288, 6.274], [-1.511, 4.335, 6.304], [-3.068, 10.414, 6.243], [1.533, 4.259, 6.251], [-1.526, 7.472, 6.741], [-0.006, 1.362, 6.795], [1.523, 7.515, 6.822], [-4.555, 7.57, 6.821], [-6.06, 6.553, 7.12], [0.003, 6.525, 7.103], [3.024, 6.532, 7.162], [-3.048, 6.553, 7.17], [-1.556, 10.778, 7.352], [-3.03, 4.662, 7.451], [0.069, 4.608, 7.442], [3.008, 4.596, 7.468], [-1.558, 8.853, 7.99], [-0.037, 2.726, 8.056], [-4.507, 8.858, 8.137], [-3.019, 2.754, 8.176], [-3.012, 10.946, 8.76], [-4.539, 4.757, 8.848], [1.499, 4.688, 8.855], [-1.609, 4.827, 8.993], [-0.147, 8.951, 9.27], [-1.398, 2.832, 9.358], [-3.057, 9.132, 9.5], [1.524, 2.954, 9.789], [0.096, 7.178, 9.761], [-6.09, 7.157, 9.987], [-1.481, 6.386, 10.071], [3.037, 7.177, 10.041], [-3.128, 7.2, 10.032], [-4.601, 6.09, 10.129], [1.493, 6.02, 10.304], [-3.054, 12.088, 10.303], [-1.426, 9.205, 10.636], [-0.171, 3.225, 10.776], [-4.459, 9.34, 10.796], [-1.097, 1.763, 11.888], [-4.468, 5.364, 11.872], [-2.643, 3.03, 11.902], [-1.534, 6.478, 11.994], [1.235, 5.156, 12.031], [-3.014, 7.971, 12.143], [-1.083, 4.537, 12.231], [-0.166, 9.494, 12.252], [3.054, 4.348, 12.415], [-6.317, 5.982, 12.604], [-0.998, 7.061, 13.346], [-4.015, 5.529, 13.379], [-2.502, 2.954, 13.407], [0.882, 4.87, 13.398], [-2.411, 9.903, 13.504], [3.743, 6.458, 13.614], [-5.39, 8.239, 13.63], [-1.636, 8.53, 14.068], [-4.646, 6.888, 14.119], [1.497, 3.446, 14.166], [-1.649, 1.641, 14.196], [-3.142, 11.231, 14.216], [-3.218, 4.252, 14.2], [-0.116, 5.958, 14.242], [0.626, 8.144, 15.069], [-0.862, 3.81, 15.098], [-2.404, 6.386, 15.127], [0.646, 1.241, 15.182], [-5.429, 4.642, 15.158], [-3.857, 9.061, 15.173], [2.179, 5.597, 15.201], [-1.632, 1.648, 16.008], [-0.114, 5.968, 15.993], [-3.167, 4.256, 15.987], [-1.602, 8.583, 15.98], [-4.66, 6.898, 16.034], [-3.138, 11.255, 16.053], [1.43, 3.378, 16.017], [-2.401, 2.952, 16.873], [-0.868, 7.284, 16.866], [-3.912, 5.565, 16.874], [-2.364, 9.913, 16.857], [-5.42, 8.194, 16.882], [3.693, 6.452, 16.879], [0.661, 4.686, 16.884], [-0.097, 9.493, 17.772], [-3.134, 7.744, 17.779], [-6.174, 6.004, 17.782], [2.935, 4.246, 17.784], [-0.112, 2.51, 17.786], [1.41, 6.88, 17.781], [-1.634, 5.112, 17.777], [-2.391, 2.941, 18.65], [-0.862, 7.306, 18.629], [-3.912, 5.568, 18.668], [-2.376, 9.93, 18.622], [-5.416, 8.187, 18.661], [3.696, 6.444, 18.641], [0.657, 4.675, 18.648], [-3.155, 4.242, 19.571], [-1.614, 8.62, 19.532], [-4.66, 6.885, 19.561], [-3.132, 11.256, 19.528], [1.416, 3.378, 19.552], [-1.625, 1.63, 19.539], [-0.103, 5.993, 19.536], [-5.421, 4.679, 20.424], [-3.89, 9.064, 20.412], [0.665, 1.189, 20.422], [2.181, 5.565, 20.407], [-0.871, 3.813, 20.42], [0.647, 8.189, 20.409], [-2.389, 6.43, 20.423], [-3.169, 4.249, 21.364], [-1.622, 8.619, 21.273], [-4.66, 6.872, 21.348], [-3.118, 11.257, 21.285], [1.441, 3.384, 21.328], [-1.617, 1.624, 21.308], [-0.12, 5.987, 21.296], [-3.925, 5.564, 22.247], [-2.388, 9.933, 22.17], [-5.412, 8.2, 22.202], [3.697, 6.449, 22.133], [0.671, 4.704, 22.161], [-2.372, 2.897, 22.196], [-0.871, 7.313, 22.173]]}}, {"contact_face": "(10-11)", "contact_strains_percent": [4.8, -1.4], "area_angstrom2": 55.9, "formula": "B45Ga48Mg25O80", "electron_barrier_eV": -0.12, "hole_barrier_eV": 4.31, "interface_energy_J_per_m2": -1.61, "k_mesh": [4, 4, 1], "largest_force_eV_per_angstrom": 0.034, "relaxation_settled": true, "thickest_mixed_layer_angstrom": 0.7, "contact_atoms": 70, "contact_atoms_over_3.6_angstrom_from_the_semiconductors": 33, "structure_from_the_learned_potential": {"lattice_angstrom": [[-1.519, 6.128, 0.0], [-9.115, 0.0, 0.0], [-0.727, 1.748, 36.631]], "species": ["B", "B", "B", "B", "Mg", "Mg", "Mg", "Mg", "B", "B", "B", "B", "B", "B", "B", "B", "O", "Mg", "Mg", "Mg", "Mg", "O", "B", "B", "O", "O", "O", "O", "O", "Ga", "Ga", "O", "O", "O", "Ga", "Ga", "Ga", "Ga", "O", "O", "O", "O", "O", "O", "Ga", "Ga", "Ga", "O", "O", "O", "Ga", "Ga", "Ga", "O", "O", "O", "O", "O", "O", "Ga", "Ga", "Ga", "O", "O", "O", "Ga", "Ga", "Ga", "O", "O", "O", "O", "O", "O", "Ga", "Ga", "Ga", "O", "O", "O", "Ga", "Ga", "Ga", "O", "O", "O", "O", "O", "O", "Ga", "Ga", "Ga", "O", "O", "O", "Ga", "Ga", "Ga", "O", "O", "O", "O", "O", "O", "Ga", "Ga", "Ga", "O", "O", "O", "Ga", "Ga", "Ga", "O", "O", "O", "O", "O", "O", "Ga", "Ga", "Ga", "O", "O", "O", "Ga", "Ga", "Ga", "O", "O", "O", "O", "O", "O", "Ga", "Ga", "Ga", "O", "O", "O", "Ga", "Ga", "Ga", "O", "O", "O", "O", "O", "O", "Mg", "Mg", "O", "B", "Mg", "B", "B", "Mg", "Mg", "B", "B", "B", "B", "B", "B", "B", "B", "Mg", "Mg", "Mg", "Mg", "B", "B", "B", "B", "B", "B", "B", "B", "Mg", "Mg", "Mg", "Mg", "B", "B", "B", "B", "B", "B", "B", "B", "Mg", "Mg", "Mg", "Mg", "B", "B", "B", "B"], "cartesian_positions_angstrom": [[-3.454, 2.385, -15.104], [-6.162, 3.813, -15.096], [-0.832, 0.809, -15.039], [-8.814, 5.377, -15.033], [-4.888, 0.134, -14.873], [-1.128, 3.273, -14.813], [-7.55, 1.662, -14.816], [-3.718, 4.854, -14.817], [-7.762, 4.156, -14.442], [-2.418, 1.162, -14.374], [-5.096, 2.598, -14.384], [-10.431, 5.619, -14.268], [-5.352, 1.562, -13.094], [-3.075, 0.298, -13.051], [-7.964, 3.286, -12.973], [-2.015, 4.812, -12.932], [-8.086, 1.945, -12.847], [-5.784, 4.369, -12.748], [-3.313, 2.652, -12.652], [-0.736, 1.12, -12.529], [-8.616, 5.922, -12.515], [-1.501, 3.547, -12.157], [-4.53, 0.613, -12.078], [-3.494, 5.346, -12.052], [-7.596, 4.054, -11.843], [-4.235, 4.106, -11.581], [-1.55, 0.082, -10.822], [-4.579, 0.116, -10.748], [-7.615, 0.016, -10.663], [-1.5, 3.402, -10.245], [-7.624, 3.313, -10.094], [-9.15, 2.292, -10.091], [-3.004, 2.302, -10.062], [-6.081, 2.339, -9.98], [-4.539, 3.302, -9.918], [-6.129, 0.42, -9.527], [-9.085, 0.389, -9.524], [-3.022, 0.437, -9.524], [-1.559, 4.643, -8.89], [-7.583, 4.662, -8.841], [-4.568, 4.715, -8.78], [-1.497, 0.619, -8.192], [-4.566, 0.633, -8.182], [-7.606, 0.606, -8.118], [-9.106, 4.84, -7.408], [-6.08, 4.86, -7.389], [-3.043, 4.848, -7.394], [-3.055, 2.912, -7.234], [-9.109, 2.92, -7.23], [-6.07, 2.928, -7.19], [-1.519, 1.954, -6.831], [-4.563, 1.929, -6.798], [-7.594, 1.95, -6.796], [-1.519, 5.178, -6.295], [-7.596, 5.21, -6.28], [-4.556, 5.229, -6.271], [-7.598, 1.48, -5.052], [-4.558, 1.473, -5.052], [-1.518, 1.494, -5.075], [-1.519, 4.751, -4.484], [-7.596, 4.751, -4.484], [-4.557, 4.751, -4.484], [-9.115, 3.757, -4.196], [-6.076, 3.757, -4.196], [-3.038, 3.757, -4.196], [-9.115, 1.848, -3.866], [-6.076, 1.848, -3.866], [-3.038, 1.848, -3.866], [-1.519, 6.085, -3.178], [-7.596, 6.085, -3.178], [-4.557, 6.085, -3.178], [-7.596, 2.013, -2.462], [-4.557, 2.013, -2.462], [-1.519, 2.013, -2.462], [-7.596, 0.123, -1.775], [-4.557, 0.123, -1.775], [-1.519, 0.123, -1.775], [-9.115, 4.341, -1.445], [-6.076, 4.341, -1.445], [-3.038, 4.341, -1.445], [-7.596, 3.348, -1.156], [-4.557, 3.348, -1.156], [-1.519, 3.348, -1.156], [-9.115, 0.476, -0.616], [-6.076, 0.476, -0.616], [-3.038, 0.476, -0.616], [-7.596, 2.88, 0.616], [-4.557, 2.88, 0.616], [-1.519, 2.88, 0.616], [-9.115, 0.008, 1.156], [-6.076, 0.008, 1.156], [-3.038, 0.008, 1.156], [-9.115, 5.143, 1.445], [-6.076, 5.143, 1.445], [-3.038, 5.143, 1.445], [-9.115, 3.233, 1.775], [-6.076, 3.233, 1.775], [-3.038, 3.233, 1.775], [-9.115, 1.343, 2.462], [-6.076, 1.343, 2.462], [-3.038, 1.343, 2.462], [-7.596, 3.399, 3.178], [-4.557, 3.399, 3.178], [-1.519, 3.399, 3.178], [-7.596, 1.509, 3.866], [-4.557, 1.509, 3.866], [-1.519, 1.509, 3.866], [-9.115, 5.727, 4.196], [-6.076, 5.727, 4.196], [-3.038, 5.727, 4.196], [-7.596, 4.734, 4.484], [-4.557, 4.734, 4.484], [-1.519, 4.734, 4.484], [-9.116, 1.876, 5.031], [-6.076, 1.884, 5.068], [-3.036, 1.891, 5.035], [-7.586, 4.313, 6.306], [-4.578, 4.292, 6.306], [-1.511, 4.329, 6.286], [-9.13, 1.352, 6.752], [-3.028, 1.388, 6.764], [-6.067, 1.411, 6.815], [-1.534, 0.398, 7.156], [-4.549, 0.457, 7.208], [-7.587, 0.456, 7.213], [-3.026, 4.637, 7.406], [-9.122, 4.664, 7.432], [-6.084, 4.672, 7.46], [-9.163, 2.721, 8.018], [-3.004, 2.745, 8.06], [-6.072, 2.691, 8.267], [-1.466, 4.842, 8.894], [-7.549, 4.738, 8.895], [-4.655, 4.762, 8.909], [-7.743, 2.764, 9.296], [-4.409, 2.848, 9.407], [-1.532, 2.918, 9.552], [-1.531, 0.961, 9.913], [-4.585, 1.031, 9.996], [-7.519, 0.99, 10.038], [-4.564, 6.122, 10.178], [-10.618, 6.161, 10.253], [-7.56, 6.032, 10.256], [-3.039, 3.377, 10.571], [-9.087, 3.072, 10.564], [-7.649, 5.227, 11.905], [-4.814, 5.684, 11.965], [-10.515, 6.018, 12.172], [-5.317, 3.0, 12.255], [-8.578, 3.586, 12.269], [-3.364, 3.286, 12.454], [-2.432, 1.589, 12.803], [-3.401, 0.646, 12.852], [-6.075, 4.624, 13.122], [-1.795, 5.063, 13.182], [-5.808, 2.128, 13.21], [-7.086, 0.077, 13.381], [-0.645, 1.409, 13.562], [-4.783, 0.838, 13.881], [-7.371, 2.326, 13.928], [-1.013, 3.919, 14.059], [-3.131, 4.966, 14.114], [-6.776, 6.018, 15.19], [-7.898, 1.441, 15.265], [-4.123, 4.464, 15.274], [-1.386, 2.965, 15.37], [-2.84, 0.843, 15.563], [-8.098, 3.896, 15.602], [-5.463, 2.36, 15.615], [-1.524, 5.481, 15.781], [-5.694, 4.783, 15.909], [-2.996, 3.277, 15.973], [-6.84, 0.187, 15.967], [-9.503, 1.72, 16.011], [-3.627, 2.329, 17.359], [-6.274, 3.855, 17.332], [-8.898, 5.4, 17.383], [-0.958, 0.801, 17.396], [-7.656, 1.69, 17.715], [-1.194, 3.234, 17.751], [-3.866, 4.773, 17.708], [-5.006, 0.157, 17.685], [-5.238, 2.605, 18.033], [-7.885, 4.132, 18.05], [-1.424, 5.688, 18.11], [-2.582, 1.089, 18.045], [-5.83, 1.64, 19.429], [-8.472, 3.18, 19.441], [-2.018, 4.739, 19.461], [-3.174, 0.14, 19.435], [-0.735, 1.068, 19.813], [-3.38, 2.606, 19.788], [-6.048, 4.1, 19.769], [-8.713, 5.635, 19.798], [-7.461, 1.928, 20.146], [-0.976, 3.479, 20.185], [-3.647, 5.035, 20.128], [-4.785, 0.394, 20.113]]}, "structure_relaxed_in_r2scan": {"lattice_angstrom": [[-1.519, 6.128, 0.0], [-9.115, 0.0, 0.0], [-0.709, 1.778, 36.662]], "species": ["B", "B", "B", "B", "Mg", "Mg", "Mg", "Mg", "B", "B", "B", "B", "B", "B", "B", "B", "O", "Mg", "Mg", "Mg", "Mg", "O", "B", "B", "O", "O", "O", "O", "O", "Ga", "Ga", "O", "O", "O", "Ga", "Ga", "Ga", "Ga", "O", "O", "O", "O", "O", "O", "Ga", "Ga", "Ga", "O", "O", "O", "Ga", "Ga", "Ga", "O", "O", "O", "O", "O", "O", "Ga", "Ga", "Ga", "O", "O", "O", "Ga", "Ga", "Ga", "O", "O", "O", "O", "O", "O", "Ga", "Ga", "Ga", "O", "O", "O", "Ga", "Ga", "Ga", "O", "O", "O", "O", "O", "O", "Ga", "Ga", "Ga", "O", "O", "O", "Ga", "Ga", "Ga", "O", "O", "O", "O", "O", "O", "Ga", "Ga", "Ga", "O", "O", "O", "Ga", "Ga", "Ga", "O", "O", "O", "O", "O", "O", "Ga", "Ga", "Ga", "O", "O", "O", "Ga", "Ga", "Ga", "O", "O", "O", "O", "O", "O", "Ga", "Ga", "Ga", "O", "O", "O", "Ga", "Ga", "Ga", "O", "O", "O", "O", "O", "O", "Mg", "Mg", "O", "B", "Mg", "B", "B", "Mg", "Mg", "B", "B", "B", "B", "B", "B", "B", "B", "Mg", "Mg", "Mg", "Mg", "B", "B", "B", "B", "B", "B", "B", "B", "Mg", "Mg", "Mg", "Mg", "B", "B", "B", "B", "B", "B", "B", "B", "Mg", "Mg", "Mg", "Mg", "B", "B", "B", "B"], "cartesian_positions_angstrom": [[-3.48, 2.4, -15.108], [-6.174, 3.851, -15.093], [-0.852, 0.83, -15.061], [-8.827, 5.403, -15.038], [-4.936, 0.152, -14.834], [-1.129, 3.299, -14.839], [-7.593, 1.69, -14.807], [-3.73, 4.859, -14.826], [-7.767, 4.183, -14.407], [-2.457, 1.178, -14.375], [-5.12, 2.615, -14.364], [-10.441, 5.642, -14.28], [-5.328, 1.645, -13.043], [-3.062, 0.335, -13.018], [-7.975, 3.311, -12.954], [-2.021, 4.878, -12.919], [-8.102, 1.965, -12.803], [-5.808, 4.386, -12.754], [-3.304, 2.714, -12.698], [-0.753, 1.119, -12.614], [-8.644, 5.937, -12.536], [-1.503, 3.592, -12.121], [-4.517, 0.676, -12.063], [-3.505, 5.384, -12.054], [-7.597, 4.072, -11.798], [-4.248, 4.136, -11.571], [-1.545, 0.1, -10.763], [-4.574, 0.147, -10.714], [-7.596, 0.037, -10.647], [-1.503, 3.402, -10.243], [-7.622, 3.319, -10.09], [-9.149, 2.316, -9.985], [-2.997, 2.328, -9.947], [-6.08, 2.356, -9.882], [-4.538, 3.316, -9.948], [-6.12, 0.429, -9.538], [-9.091, 0.397, -9.559], [-3.019, 0.445, -9.529], [-1.541, 4.652, -8.862], [-7.58, 4.667, -8.805], [-4.567, 4.712, -8.759], [-1.5, 0.614, -8.144], [-4.562, 0.63, -8.138], [-7.604, 0.61, -8.096], [-9.108, 4.853, -7.423], [-6.08, 4.87, -7.397], [-3.039, 4.863, -7.406], [-3.049, 2.934, -7.14], [-9.108, 2.939, -7.144], [-6.072, 2.944, -7.103], [-1.517, 1.954, -6.828], [-4.561, 1.937, -6.797], [-7.593, 1.948, -6.798], [-1.517, 5.189, -6.273], [-7.598, 5.219, -6.257], [-4.555, 5.233, -6.25], [-7.597, 1.494, -5.027], [-4.557, 1.489, -5.027], [-1.517, 1.507, -5.046], [-1.519, 4.751, -4.484], [-7.596, 4.751, -4.484], [-4.557, 4.751, -4.484], [-9.115, 3.757, -4.196], [-6.076, 3.757, -4.196], [-3.038, 3.757, -4.196], [-9.115, 1.848, -3.866], [-6.076, 1.848, -3.866], [-3.038, 1.848, -3.866], [-1.519, 6.085, -3.178], [-7.596, 6.085, -3.178], [-4.557, 6.085, -3.178], [-7.596, 2.013, -2.462], [-4.557, 2.013, -2.462], [-1.519, 2.013, -2.462], [-7.596, 0.123, -1.775], [-4.557, 0.123, -1.775], [-1.519, 0.123, -1.775], [-9.115, 4.341, -1.445], [-6.076, 4.341, -1.445], [-3.038, 4.341, -1.445], [-7.596, 3.348, -1.156], [-4.557, 3.348, -1.156], [-1.519, 3.348, -1.156], [-9.115, 0.476, -0.616], [-6.076, 0.476, -0.616], [-3.038, 0.476, -0.616], [-7.596, 2.88, 0.616], [-4.557, 2.88, 0.616], [-1.519, 2.88, 0.616], [-9.115, 0.008, 1.156], [-6.076, 0.008, 1.156], [-3.038, 0.008, 1.156], [-9.115, 5.143, 1.445], [-6.076, 5.143, 1.445], [-3.038, 5.143, 1.445], [-9.115, 3.233, 1.775], [-6.076, 3.233, 1.775], [-3.038, 3.233, 1.775], [-9.115, 1.343, 2.462], [-6.076, 1.343, 2.462], [-3.038, 1.343, 2.462], [-7.596, 3.399, 3.178], [-4.557, 3.399, 3.178], [-1.519, 3.399, 3.178], [-7.596, 1.509, 3.866], [-4.557, 1.509, 3.866], [-1.519, 1.509, 3.866], [-9.115, 5.727, 4.196], [-6.076, 5.727, 4.196], [-3.038, 5.727, 4.196], [-7.596, 4.734, 4.484], [-4.557, 4.734, 4.484], [-1.519, 4.734, 4.484], [-9.116, 1.861, 5.008], [-6.076, 1.866, 5.041], [-3.036, 1.874, 5.016], [-7.585, 4.299, 6.28], [-4.572, 4.278, 6.284], [-1.514, 4.315, 6.268], [-9.129, 1.348, 6.75], [-3.032, 1.393, 6.772], [-6.065, 1.409, 6.815], [-1.536, 0.39, 7.095], [-4.55, 0.433, 7.133], [-7.586, 0.435, 7.143], [-3.024, 4.631, 7.427], [-9.12, 4.652, 7.438], [-6.081, 4.654, 7.46], [-9.148, 2.716, 7.995], [-3.014, 2.736, 8.061], [-6.07, 2.696, 8.231], [-1.475, 4.836, 8.863], [-7.551, 4.744, 8.858], [-4.629, 4.767, 8.875], [-7.736, 2.754, 9.288], [-4.412, 2.852, 9.442], [-1.529, 2.91, 9.572], [-1.513, 0.957, 9.868], [-4.58, 1.014, 9.931], [-7.525, 0.968, 9.989], [-4.552, 6.127, 10.164], [-10.618, 6.135, 10.279], [-7.555, 6.03, 10.259], [-3.028, 3.378, 10.578], [-9.07, 3.088, 10.54], [-7.627, 5.212, 11.888], [-4.831, 5.68, 11.92], [-10.526, 6.008, 12.174], [-5.341, 3.0, 12.196], [-8.5, 3.541, 12.25], [-3.386, 3.259, 12.473], [-2.458, 1.571, 12.776], [-3.425, 0.632, 12.83], [-6.008, 4.626, 13.171], [-1.819, 5.033, 13.189], [-5.833, 2.118, 13.164], [-7.088, 0.028, 13.387], [-0.675, 1.43, 13.562], [-4.816, 0.831, 13.856], [-7.361, 2.282, 13.93], [-0.953, 3.878, 14.003], [-3.189, 4.98, 14.092], [-6.815, 6.035, 15.19], [-7.926, 1.438, 15.254], [-4.183, 4.489, 15.238], [-1.39, 2.967, 15.322], [-2.835, 0.834, 15.577], [-8.108, 3.892, 15.612], [-5.469, 2.376, 15.608], [-1.527, 5.479, 15.742], [-5.724, 4.781, 15.936], [-3.003, 3.289, 15.93], [-6.847, 0.196, 15.982], [-9.523, 1.71, 16.016], [-3.651, 2.359, 17.338], [-6.305, 3.894, 17.334], [-8.942, 5.442, 17.384], [-0.983, 0.823, 17.375], [-7.654, 1.718, 17.743], [-1.178, 3.271, 17.743], [-3.863, 4.798, 17.72], [-5.017, 0.186, 17.707], [-5.233, 2.619, 18.061], [-7.879, 4.146, 18.079], [-1.425, 5.676, 18.108], [-2.582, 1.103, 18.045], [-5.834, 1.712, 19.45], [-8.485, 3.239, 19.46], [-2.035, 4.78, 19.465], [-3.188, 0.201, 19.449], [-0.732, 1.098, 19.818], [-3.4, 2.636, 19.799], [-6.07, 4.136, 19.807], [-8.722, 5.671, 19.827], [-7.442, 1.983, 20.189], [-0.968, 3.499, 20.203], [-3.645, 5.067, 20.157], [-4.765, 0.432, 20.162]]}}, {"contact_face": "(10-11)", "contact_strains_percent": [4.8, -1.4], "area_angstrom2": 55.9, "formula": "B46Ga48Mg24O82", "electron_barrier_eV": 0.02, "hole_barrier_eV": 4.17, "interface_energy_J_per_m2": -2.0, "rough_electron_barriers_at_the_semiconductors_upper_and_lower_faces_from_the_field_in_its_middle_eV": [-0.11, 0.14], "k_mesh": [4, 4, 1], "largest_force_eV_per_angstrom": 0.053, "relaxation_settled": true, "thickest_mixed_layer_angstrom": 1.0, "contact_atoms": 70, "contact_atoms_over_3.6_angstrom_from_the_semiconductors": 32, "structure_from_the_learned_potential": {"lattice_angstrom": [[-1.519, 6.128, 0.0], [-9.115, 0.0, 0.0], [4.25, 0.926, 36.74]], "species": ["B", "B", "B", "B", "Mg", "Mg", "B", "B", "B", "B", "Mg", "O", "Mg", "O", "B", "O", "O", "O", "B", "O", "O", "O", "Ga", "O", "Ga", "Ga", "O", "O", "Ga", "Ga", "Ga", "O", "O", "O", "O", "O", "O", "Ga", "Ga", "Ga", "O", "O", "O", "Ga", "Ga", "Ga", "O", "O", "O", "O", "O", "O", "Ga", "Ga", "Ga", "O", "O", "O", "Ga", "Ga", "Ga", "O", "O", "O", "O", "O", "O", "Ga", "Ga", "Ga", "O", "O", "O", "Ga", "Ga", "Ga", "O", "O", "O", "O", "O", "O", "Ga", "Ga", "Ga", "O", "O", "O", "Ga", "Ga", "Ga", "O", "O", "O", "O", "O", "O", "Ga", "Ga", "Ga", "O", "O", "O", "Ga", "Ga", "Ga", "O", "O", "O", "O", "O", "O", "Ga", "Ga", "Ga", "O", "O", "O", "Ga", "Ga", "Ga", "O", "O", "O", "O", "O", "O", "Ga", "Ga", "Ga", "O", "O", "Ga", "Ga", "Ga", "O", "O", "O", "O", "O", "O", "Mg", "O", "Mg", "Mg", "Mg", "O", "O", "B", "B", "B", "B", "B", "B", "B", "B", "Mg", "Mg", "Mg", "Mg", "B", "B", "B", "B", "B", "B", "B", "B", "Mg", "Mg", "Mg", "Mg", "B", "B", "B", "B", "B", "B", "B", "B", "Mg", "Mg", "Mg", "Mg", "B", "B", "B", "B", "B", "B", "B", "B", "Mg", "Mg", "Mg", "Mg", "B", "B", "B", "B"], "cartesian_positions_angstrom": [[-9.338, 4.946, -13.995], [-4.095, 1.806, -13.864], [-6.637, 3.456, -13.854], [-1.464, 0.154, -13.823], [-9.095, 2.602, -13.601], [-6.43, 1.049, -13.578], [-2.549, 1.386, -13.41], [-8.853, 0.09, -13.379], [-5.092, 3.042, -13.211], [-7.839, 4.494, -13.218], [-2.591, 3.978, -13.07], [-8.22, 1.13, -12.744], [-5.536, 5.607, -12.625], [-1.673, 2.138, -12.356], [-1.54, 0.74, -12.116], [-4.481, 3.904, -12.099], [-8.055, 4.348, -11.664], [-1.339, 4.392, -11.444], [-9.257, 5.024, -11.313], [-1.527, 0.202, -10.862], [-4.519, 0.019, -10.764], [-7.597, 0.006, -10.563], [-4.565, 3.375, -10.279], [-6.068, 2.313, -10.159], [-7.575, 3.302, -10.081], [-1.549, 3.27, -9.951], [-3.091, 2.335, -9.961], [-9.103, 2.307, -9.932], [-3.087, 0.421, -9.576], [-5.963, 0.41, -9.571], [-9.121, 0.455, -9.415], [-4.513, 4.669, -8.944], [-7.579, 4.654, -8.832], [-1.542, 4.69, -8.76], [-1.547, 0.634, -8.192], [-4.553, 0.606, -8.155], [-7.568, 0.631, -8.132], [-6.079, 4.833, -7.426], [-3.043, 4.829, -7.409], [-9.115, 4.867, -7.372], [-6.069, 2.914, -7.235], [-9.122, 2.927, -7.179], [-3.032, 2.912, -7.179], [-4.557, 1.941, -6.814], [-7.591, 1.955, -6.798], [-1.519, 1.933, -6.794], [-1.533, 5.236, -6.263], [-7.584, 5.196, -6.277], [-4.562, 5.187, -6.304], [-7.592, 1.492, -5.05], [-4.559, 1.483, -5.058], [-1.521, 1.468, -5.048], [-1.519, 4.751, -4.484], [-7.596, 4.751, -4.484], [-4.557, 4.751, -4.484], [-9.115, 3.757, -4.196], [-6.076, 3.757, -4.196], [-3.038, 3.757, -4.196], [-9.115, 1.848, -3.866], [-6.076, 1.848, -3.866], [-3.038, 1.848, -3.866], [-1.519, 6.085, -3.178], [-7.596, 6.085, -3.178], [-4.557, 6.085, -3.178], [-7.596, 2.013, -2.462], [-4.557, 2.013, -2.462], [-1.519, 2.013, -2.462], [-7.596, 0.123, -1.775], [-4.557, 0.123, -1.775], [-1.519, 0.123, -1.775], [-9.115, 4.341, -1.445], [-6.076, 4.341, -1.445], [-3.038, 4.341, -1.445], [-7.596, 3.348, -1.156], [-4.557, 3.348, -1.156], [-1.519, 3.348, -1.156], [-9.115, 0.476, -0.616], [-6.076, 0.476, -0.616], [-3.038, 0.476, -0.616], [-7.596, 2.88, 0.616], [-4.557, 2.88, 0.616], [-1.519, 2.88, 0.616], [-9.115, 0.008, 1.156], [-6.076, 0.008, 1.156], [-3.038, 0.008, 1.156], [-9.115, 5.143, 1.445], [-6.076, 5.143, 1.445], [-3.038, 5.143, 1.445], [-9.115, 3.233, 1.775], [-6.076, 3.233, 1.775], [-3.038, 3.233, 1.775], [-9.115, 1.343, 2.462], [-6.076, 1.343, 2.462], [-3.038, 1.343, 2.462], [-7.596, 3.399, 3.178], [-4.557, 3.399, 3.178], [-1.519, 3.399, 3.178], [-7.596, 1.509, 3.866], [-4.557, 1.509, 3.866], [-1.519, 1.509, 3.866], [-9.115, 5.727, 4.196], [-6.076, 5.727, 4.196], [-3.038, 5.727, 4.196], [-7.596, 4.734, 4.484], [-4.557, 4.734, 4.484], [-1.519, 4.734, 4.484], [-9.109, 1.873, 5.043], [-6.076, 1.865, 5.065], [-3.043, 1.867, 5.053], [-7.579, 4.288, 6.281], [-4.568, 4.294, 6.288], [-1.527, 4.273, 6.27], [-9.105, 1.399, 6.792], [-3.041, 1.416, 6.811], [-6.08, 1.411, 6.824], [-1.517, 0.426, 7.158], [-7.589, 0.41, 7.208], [-4.562, 0.448, 7.252], [-9.117, 4.594, 7.38], [-3.039, 4.647, 7.392], [-6.072, 4.648, 7.414], [-9.114, 2.726, 8.107], [-3.078, 2.766, 8.124], [-6.065, 2.731, 8.185], [-1.494, 4.817, 8.828], [-7.587, 4.73, 8.847], [-4.602, 4.902, 8.872], [-4.529, 3.026, 9.507], [-1.489, 2.953, 9.555], [-7.554, 2.884, 9.585], [-1.601, 1.033, 9.902], [-7.591, 0.963, 10.053], [-0.071, 0.055, 10.029], [-7.693, 5.961, 10.128], [-3.123, 0.087, 10.182], [-4.714, 1.005, 10.235], [-3.021, 3.353, 10.638], [-9.084, 3.076, 10.692], [-5.926, 3.325, 10.787], [-1.829, 5.904, 11.915], [-7.594, 5.68, 12.048], [-5.526, 1.645, 12.073], [-4.582, 5.857, 12.125], [-3.208, 4.298, 12.255], [-8.999, 2.163, 12.448], [-6.162, 4.202, 12.592], [-7.108, 2.38, 12.916], [-9.439, 4.38, 12.985], [-2.979, 0.854, 13.074], [-10.293, 5.556, 13.083], [-8.186, 5.052, 13.18], [-3.685, 2.233, 13.606], [-2.065, 1.703, 14.236], [-4.577, 3.44, 14.332], [-8.566, 0.238, 14.517], [-7.361, 4.864, 14.587], [-7.223, 2.326, 14.838], [-9.859, 3.893, 14.966], [-3.371, 5.511, 14.974], [-4.638, 0.685, 15.008], [-3.082, 3.048, 15.064], [-5.754, 4.478, 15.073], [-0.482, 1.492, 15.061], [-8.487, 6.011, 15.208], [-9.052, 2.368, 16.548], [-6.384, 0.848, 16.603], [-5.202, 5.389, 16.594], [-2.557, 3.86, 16.56], [-4.987, 2.986, 16.934], [-2.302, 1.466, 16.947], [-10.298, 6.073, 16.953], [-7.646, 4.507, 16.948], [-7.432, 2.064, 17.274], [-4.753, 0.514, 17.296], [-3.613, 5.1, 17.278], [-0.96, 3.578, 17.297], [-6.833, 3.004, 18.655], [-4.154, 1.474, 18.644], [-3.019, 6.068, 18.657], [-9.492, 4.532, 18.666], [-2.786, 3.635, 19.022], [-9.254, 2.088, 19.033], [-6.624, 0.532, 19.053], [-5.463, 5.13, 19.021], [-5.207, 2.712, 19.349], [-2.536, 1.195, 19.339], [-10.511, 5.794, 19.361], [-7.871, 4.244, 19.367], [-4.614, 3.665, 20.747], [-1.951, 2.165, 20.746], [-8.423, 0.584, 20.782], [-7.316, 5.153, 20.784], [-9.712, 4.292, 21.114], [-7.063, 2.698, 21.054], [-4.37, 1.195, 20.975], [-3.195, 5.869, 21.102], [-2.972, 3.443, 21.412], [-9.474, 1.809, 21.46], [-6.873, 0.163, 21.526], [-5.696, 4.889, 21.431]]}, "structure_relaxed_in_r2scan": {"lattice_angstrom": [[-1.519, 6.128, 0.0], [-9.115, 0.0, 0.0], [4.099, 0.706, 36.574]], "species": ["B", "B", "B", "B", "Mg", "Mg", "B", "B", "B", "B", "Mg", "O", "Mg", "O", "B", "O", "O", "O", "B", "O", "O", "O", "Ga", "O", "Ga", "Ga", "O", "O", "Ga", "Ga", "Ga", "O", "O", "O", "O", "O", "O", "Ga", "Ga", "Ga", "O", "O", "O", "Ga", "Ga", "Ga", "O", "O", "O", "O", "O", "O", "Ga", "Ga", "Ga", "O", "O", "O", "Ga", "Ga", "Ga", "O", "O", "O", "O", "O", "O", "Ga", "Ga", "Ga", "O", "O", "O", "Ga", "Ga", "Ga", "O", "O", "O", "O", "O", "O", "Ga", "Ga", "Ga", "O", "O", "O", "Ga", "Ga", "Ga", "O", "O", "O", "O", "O", "O", "Ga", "Ga", "Ga", "O", "O", "O", "Ga", "Ga", "Ga", "O", "O", "O", "O", "O", "O", "Ga", "Ga", "Ga", "O", "O", "O", "Ga", "Ga", "Ga", "O", "O", "O", "O", "O", "O", "Ga", "Ga", "Ga", "O", "O", "Ga", "Ga", "Ga", "O", "O", "O", "O", "O", "O", "Mg", "O", "Mg", "Mg", "Mg", "O", "O", "B", "B", "B", "B", "B", "B", "B", "B", "Mg", "Mg", "Mg", "Mg", "B", "B", "B", "B", "B", "B", "B", "B", "Mg", "Mg", "Mg", "Mg", "B", "B", "B", "B", "B", "B", "B", "B", "Mg", "Mg", "Mg", "Mg", "B", "B", "B", "B", "B", "B", "B", "B", "Mg", "Mg", "Mg", "Mg", "B", "B", "B", "B"], "cartesian_positions_angstrom": [[-9.171, 5.226, -13.695], [-3.948, 1.989, -13.683], [-6.458, 3.68, -13.754], [-1.324, 0.364, -13.676], [-9.122, 2.796, -13.373], [-6.293, 1.29, -13.413], [-2.4, 1.591, -13.167], [-8.655, 0.341, -13.106], [-4.98, 3.218, -13.082], [-7.685, 4.626, -13.071], [-2.636, 4.172, -13.142], [-8.048, 1.472, -12.584], [-5.394, 5.752, -12.601], [-1.512, 2.131, -12.01], [-1.419, 0.714, -11.978], [-4.416, 4.06, -11.959], [-8.124, 4.258, -11.674], [-1.462, 4.406, -11.497], [-9.386, 5.12, -11.627], [-1.55, 0.143, -10.712], [-4.542, 0.036, -10.738], [-7.642, -0.046, -10.602], [-4.584, 3.382, -10.223], [-6.094, 2.324, -10.1], [-7.63, 3.291, -10.11], [-1.565, 3.226, -10.095], [-3.133, 2.342, -9.819], [-9.12, 2.293, -9.783], [-3.124, 0.43, -9.53], [-6.029, 0.38, -9.618], [-9.13, 0.392, -9.436], [-4.569, 4.662, -8.856], [-7.592, 4.632, -8.81], [-1.555, 4.625, -8.755], [-1.551, 0.593, -8.121], [-4.593, 0.592, -8.123], [-7.585, 0.593, -8.123], [-6.094, 4.824, -7.434], [-3.047, 4.814, -7.419], [-9.127, 4.83, -7.413], [-6.086, 2.905, -7.152], [-9.124, 2.916, -7.064], [-3.048, 2.91, -7.068], [-4.57, 1.921, -6.811], [-7.602, 1.917, -6.808], [-1.527, 1.917, -6.796], [-1.529, 5.221, -6.248], [-7.601, 5.191, -6.261], [-4.573, 5.182, -6.273], [-7.592, 1.49, -5.023], [-4.563, 1.486, -5.026], [-1.523, 1.476, -5.016], [-1.519, 4.751, -4.484], [-7.596, 4.751, -4.484], [-4.557, 4.751, -4.484], [-9.115, 3.757, -4.196], [-6.076, 3.757, -4.196], [-3.038, 3.757, -4.196], [-9.115, 1.848, -3.866], [-6.076, 1.848, -3.866], [-3.038, 1.848, -3.866], [-1.519, 6.085, -3.178], [-7.596, 6.085, -3.178], [-4.557, 6.085, -3.178], [-7.596, 2.013, -2.462], [-4.557, 2.013, -2.462], [-1.519, 2.013, -2.462], [-7.596, 0.123, -1.775], [-4.557, 0.123, -1.775], [-1.519, 0.123, -1.775], [-9.115, 4.341, -1.445], [-6.076, 4.341, -1.445], [-3.038, 4.341, -1.445], [-7.596, 3.348, -1.156], [-4.557, 3.348, -1.156], [-1.519, 3.348, -1.156], [-9.115, 0.476, -0.616], [-6.076, 0.476, -0.616], [-3.038, 0.476, -0.616], [-7.596, 2.88, 0.616], [-4.557, 2.88, 0.616], [-1.519, 2.88, 0.616], [-9.115, 0.008, 1.156], [-6.076, 0.008, 1.156], [-3.038, 0.008, 1.156], [-9.115, 5.143, 1.445], [-6.076, 5.143, 1.445], [-3.038, 5.143, 1.445], [-9.115, 3.233, 1.775], [-6.076, 3.233, 1.775], [-3.038, 3.233, 1.775], [-9.115, 1.343, 2.462], [-6.076, 1.343, 2.462], [-3.038, 1.343, 2.462], [-7.596, 3.399, 3.178], [-4.557, 3.399, 3.178], [-1.519, 3.399, 3.178], [-7.596, 1.509, 3.866], [-4.557, 1.509, 3.866], [-1.519, 1.509, 3.866], [-9.115, 5.727, 4.196], [-6.076, 5.727, 4.196], [-3.038, 5.727, 4.196], [-7.596, 4.734, 4.484], [-4.557, 4.734, 4.484], [-1.519, 4.734, 4.484], [-9.111, 1.862, 5.018], [-6.075, 1.853, 5.04], [-3.044, 1.852, 5.034], [-7.579, 4.276, 6.26], [-4.566, 4.289, 6.268], [-1.534, 4.266, 6.25], [-9.111, 1.396, 6.789], [-3.044, 1.409, 6.816], [-6.084, 1.407, 6.822], [-1.522, 0.409, 7.08], [-7.592, 0.392, 7.112], [-4.566, 0.428, 7.189], [-9.119, 4.58, 7.39], [-3.039, 4.639, 7.411], [-6.07, 4.624, 7.425], [-9.133, 2.73, 8.065], [-3.082, 2.762, 8.102], [-6.054, 2.732, 8.148], [-1.488, 4.822, 8.802], [-7.585, 4.721, 8.825], [-4.593, 4.893, 8.85], [-4.511, 3.008, 9.521], [-1.477, 2.944, 9.564], [-7.52, 2.88, 9.629], [-1.6, 1.018, 9.812], [-7.559, 0.953, 9.902], [-0.049, 0.073, 10.028], [-7.66, 5.972, 10.112], [-3.094, 0.066, 10.209], [-4.676, 1.017, 10.188], [-3.003, 3.391, 10.62], [-9.075, 3.012, 10.672], [-5.937, 3.302, 10.747], [-1.766, 5.982, 11.877], [-7.577, 5.653, 11.971], [-5.504, 1.604, 12.107], [-4.533, 5.852, 12.097], [-3.158, 4.289, 12.296], [-9.015, 2.094, 12.467], [-6.166, 4.14, 12.612], [-7.121, 2.329, 12.871], [-9.451, 4.344, 12.92], [-2.942, 0.879, 13.055], [-10.258, 5.57, 13.07], [-8.19, 5.016, 13.124], [-3.732, 2.218, 13.577], [-2.027, 1.679, 14.239], [-4.574, 3.451, 14.311], [-8.584, 0.215, 14.516], [-7.366, 4.85, 14.532], [-7.236, 2.31, 14.812], [-9.87, 3.888, 14.93], [-3.365, 5.511, 14.948], [-4.66, 0.66, 14.973], [-3.075, 3.084, 15.044], [-5.765, 4.498, 15.076], [-0.477, 1.477, 15.085], [-8.499, 5.987, 15.188], [-9.023, 2.395, 16.527], [-6.376, 0.864, 16.544], [-5.208, 5.402, 16.565], [-2.548, 3.87, 16.53], [-5.011, 2.98, 16.911], [-2.312, 1.479, 16.927], [-10.287, 6.084, 16.934], [-7.65, 4.5, 16.922], [-7.402, 2.094, 17.241], [-4.723, 0.542, 17.254], [-3.604, 5.125, 17.265], [-0.94, 3.596, 17.279], [-6.822, 2.992, 18.645], [-4.159, 1.47, 18.632], [-3.019, 6.065, 18.633], [-9.487, 4.533, 18.646], [-2.777, 3.639, 18.989], [-9.232, 2.107, 18.995], [-6.595, 0.555, 19.0], [-5.457, 5.144, 19.011], [-5.22, 2.724, 19.366], [-2.557, 1.197, 19.352], [-10.493, 5.818, 19.352], [-7.851, 4.257, 19.368], [-4.637, 3.656, 20.79], [-1.966, 2.129, 20.753], [-8.414, 0.588, 20.752], [-7.307, 5.163, 20.777], [-9.705, 4.294, 21.076], [-7.034, 2.716, 21.077], [-4.357, 1.203, 21.027], [-3.203, 5.86, 21.073], [-3.011, 3.44, 21.398], [-9.48, 1.812, 21.465], [-6.852, 0.189, 21.504], [-5.729, 4.857, 21.482]]}}], "notes_on_the_results": {"notes": ["in cells 1, 2 and 4 one or more of the contact's atoms have at least four O neighbours, as in their oxide, which the mixed layer's thickness can miss; the barrier is that of this reacted interface", "in cells 1, 2, 3 and 4 the two interfaces together hold much more O than the semiconductor's formula gives, as the search could add and remove atoms; a real contact with less O to draw on could have another barrier", "at electron barriers under 0.31 eV the Fermi level is inside r²SCAN's own conduction band, whose electrons may hold the barrier up", "in 1 of its 4 cells the two crystals have mixed, so the interface isn't abrupt: the barrier there is that of the mixed layer found, and not of the contact's own crystal and face, and the interface energy includes the heat of that reaction, as far as this thin cell and short search let it go", "the search could add or remove atoms at the chemical potentials given, as if from a reservoir, and the interface energy includes what that gained; had the two crystals been their only source, with pure elements left over, the same cells would give 0.64 J/m², or less if those elements reacted in turn", "the valence edge is the highest level on the k-mesh, without spin–orbit coupling, so the gap and the hole barrier may be a little over this method's converged values"]}, "run_times": ["structure search with the learned potential PET-MAD, 5 runs (198 to 285 atoms): 800 to 1,700 s each on 16 vCPUs (AMD EPYC, Intel Xeon).", "r²SCAN relaxation, 4 runs (198 to 284 atoms): 405 to 510 s each on 16 vCPUs (Intel Xeon).", "r²SCAN single point (284 atoms): 2,522 s on 16 vCPUs (AMD EPYC).", "r²SCAN single point, 3 runs (198 to 280 atoms): 185 to 340 s each on 16 vCPUs (AMD EPYC, Intel Xeon)."]}